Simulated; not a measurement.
{"formula": "HfNbMn2", "space_group": "I4/mmm", "property": "relaxed structure and formation energy", "method": {"name": "r²SCAN", "program": "dft", "known_error": "On magnetic metals in our tests, it missed measured formation enthalpies by 0.08 eV per atom and volumes by 2% on average. Its competing phases and elements may have used any of our builds. Put on one zero, their energies agreed within 0.13 meV per atom in nine of ten, but about one magnetic run in fifty ended in another state."}, "notes": ["A learned potential took the relaxation's first steps, and DFT finished it. No distortion of lower symmetry was looked for, except any that an order of spins or orbitals brings, so the crystal may be unstable against one.", "The values with spin–orbit coupling rest on a further run, with no atom moved and the spins started along c. All the others leave it out.", "The hull is built from a list of measured and predicted phases of these elements, in the same method. Most of those were relaxed by a learned potential and then loosely by DFT, which in a few left the potential's cell as it was.", "In our tests the cohesive energies of 22 transition metals missed by 0.4 eV per atom on average, and a compound carries its elements' errors in proportion.", "The states at the Fermi level are averaged over about 0.1 eV.", "The formation energy is relative to hcp Hf, bcc Nb and antiferromagnetic δ-Mn (lower in r²SCAN than its usual form).", "r²SCAN can give a metal moments that are too large, or that the real one lacks, and can choose the wrong order.", "r²SCAN's large moments on Mn made several metals' volumes over 5% too large in our tests."], "caution": "Some of these results are doubtful; see the notes after them.", "values": {"formation_energy_eV_per_atom": -0.018, "energy_above_hull_meV_per_atom": 125, "cohesive_energy_eV_per_atom": 4.83, "band_gap_eV": 0.0, "states_at_fermi_level_per_eV_per_atom": 0.5, "unenhanced_sommerfeld_coefficient_mJ_per_K2_per_mol_of_atoms": 1.18, "density_g_per_cm3": 9.3, "volume_Å3_per_atom": 17.02, "magnetic_order": "antiferromagnetic", "kind_of_order_is_decided_in_this_method": true, "net_moment_μB_per_formula_unit": 0.0, "formation_energy_with_spin_orbit_eV_per_atom": -0.021, "band_gap_with_spin_orbit_eV": 0.0, "states_at_fermi_level_with_spin_orbit_per_eV_per_atom": 0.5, "dimensions_of_bonding": 3, "is_polar": false, "nearest_neighbours_Å": {"Hf–Mn": 2.86, "Nb–Mn": 2.86}, "neighbours": {"Hf": "8 Mn at 2.86 Å and 4 Nb at 2.95 Å [cuboctahedron]", "Nb": "8 Mn at 2.86 Å and 4 Hf at 2.95 Å [cuboctahedron]", "Mn": "4 Hf at 2.86 Å, 4 Nb at 2.86 Å and 4 Mn at 2.95 Å [cuboctahedron]"}, "lowest_mixture_of_other_formulas": [{"formula": "HfMn2", "space_group": "P6_3/mmc", "share_of_atoms": 0.75, "formation_energy_eV_per_atom": -0.192, "structure_is_from": "the Materials Project"}, {"formula": "Nb", "share_of_atoms": 0.25}], "energy_above_that_mixture_meV_per_atom": 125}, "structure": {"cell": {"a": 4.166, "c": 7.847}, "sites": [["Hf", "2a", 0, 0, 0], ["Nb", "2b", 0, 0, 0.5], ["Mn", "4d", 0, 0.5, 0.25]], "relaxed_in": "r²SCAN", "before_relaxation": {"source": "a calculated one from the Alexandria database", "space_group": "Fm-3m", "cell": {"a": 6.22}, "sites": [["Hf", "4a", 0, 0, 0], ["Nb", "4b", 0.5, 0.5, 0.5], ["Mn", "8c", 0.25, 0.25, 0.25]]}}, "notes_on_the_results": {"notes": ["The crystal's relaxation began in space group Fm-3m with 4 atoms in the primitive cell, and didn't keep that symmetry.", "No other structure of this formula was found to lie lower.", "Against the structure on which the magnetic orders were first compared, the lowest one's relaxation strains the crystal by up to 17.2%."]}, "run_times": {"relaxation_and_ground_state": ["The learned potential PET-OMat, first guess at the structure, which DFT may not use (4 atoms): 7 s on 4 vCPUs (AMD EPYC).", "r²SCAN single point, 23 runs: from 4 s (4 atoms, 9×9×9 k-mesh, light settings) to 32 s (8 atoms, 432 k-points, spin-polarised, light settings) on 4 vCPUs (AMD EPYC), summing to 6.2 min.", "r²SCAN single point (16 atoms, 256 k-points, spin-polarised, light settings): 28 s on 16 vCPUs (AMD EPYC).", "r²SCAN relaxation, 5 runs (4 atoms): from 9 s (9×9×9 k-mesh, 4 steps) to 14 s (8×8×8 k-mesh, spin-polarised, 7 steps) on 4 vCPUs (AMD EPYC), summing to 61 s.", "r²SCAN relaxation, 6 runs (spin-polarised): from 9 s (4 atoms, 15×15×15 k-mesh, 4 steps) to 24 s (8 atoms, 648 k-points, 6 steps) on 16 vCPUs (AMD EPYC), summing to 94 s.", "r²SCAN single point, 6 runs (spin-polarised, light settings): from 11 s (4 atoms, 9×9×9 k-mesh) to 52 s (8 atoms, 512 k-points) on 4 vCPUs (AMD EPYC), summing to 2.5 min.", "r²SCAN single point with band energies (8 atoms, 648 k-points, bands at 165 k-points, spin-polarised): 20 s on 16 vCPUs (AMD EPYC).", "r²SCAN single point with density of states (8 atoms, 128 k-points, 1,024-point k-mesh for the density of states, spin-polarised): 12 s on 16 vCPUs (AMD EPYC).", "r²SCAN+SOC single point with density of states (8 atoms, 128 k-points, 1,024-point k-mesh for the density of states): 26 s on 16 vCPUs (AMD EPYC).", "Together these used 87 vCPU-minutes."]}}